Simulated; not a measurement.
{"formula": "EuBe3O4", "space_group": "P-62c", "property": "Mössbauer parameters", "of": {"nucleus": "151Eu"}, "method": {"name": "r²SCAN", "program": "dft", "known_error": "In our tests its isomer shifts missed 26 measured ones by 1.3 mm/s on average, of a range of 14."}, "notes": ["The parameters are for atoms at rest. Velocities are for the γ ray of 21.54 keV. The coupling is eQVzz, for the ground level's tabulated quadrupole moment Q of +903 mb (Stone, IAEA, INDC(NDS)-0833, 2021).", "The isomer shift is against EuF₃, from the density at the nucleus by a straight line that is fitted to the measured shifts of 26 sites. It spreads the shifts of Eu(II) about half as widely again as they are measured. For Eu(III) it has held only in oxides and a fluoride. Beside Cl and Br, r²SCAN left that ion partly divalent, and its shift 4 mm/s too low. We haven't compared this nucleus's calculated couplings with measured ones.", "Spin–orbit coupling is left out, which can move the gradients at and beside Eu. In our tests it moved some heavy elements' by next to nothing, and Bi's in Bi₂Se₃ by over half.", "The gradients are those of the magnetic state, whose order, uneven filling of the orbitals or slight distortion can give a site a gradient or an asymmetry that the structure's symmetry forbids.", "The remaining notes are on the crystal's structure and ground state.", "r²SCAN can make the volume of a compound of divalent Eu 5% too small.", "r²SCAN puts europium's filled 4f states too high, so the real gap may be much wider than r²SCAN's.", "r²SCAN can choose the wrong magnetic order, or give one to a crystal that really has none."], "caution": "The crystal's structure or ground state is in some doubt; see the notes after the results.", "structure": {"cell": {"a": 4.574, "c": 8.908}, "sites": [["Eu", "2c", "1/3", "2/3", 0.25], ["Be", "2a", 0, 0, 0], ["Be", "4f", "1/3", "2/3", 0.571], ["O", "2d", "2/3", "1/3", 0.25], ["O", "6g", 0.3355, 0, 0]], "relaxed_in": "r²SCAN", "starting_structure": "a calculated one, made by putting other elements into a structure from the Materials Project or the Crystallography Open Database and relaxing it with the learned potential PET-OMat"}, "values": {"sites": {"Eu": {"isomer_shift_mm_per_s": -13.0, "quadrupole_coupling_mm_per_s": -11.88, "Vzz_1e21_V_per_m2": -9.45, "asymmetry": 0, "Vzz_axis": "along c (towards a neighbouring Be)"}}}, "ground_state": {"method": "r²SCAN", "program": "dft", "energy_above_hull_meV_per_atom": 25, "magnetic_order": "ferromagnetic", "kind_of_order_is_decided_in_this_method": false}, "notes_on_the_results": {"notes": ["No hyperfine field is given, since in our tests at Eu and Gd its contact part was 3 to 8 times the whole measured field.", "The remaining notes are on the crystal's structure and ground state.", "The magnetic order is undecided, since the lowest states are too close to rank with confidence.", "The gap depends on the order: in r²SCAN and on the same k-points, another state, with opposed spins and no net moment, has a gap that is 0.07 eV wider."]}, "run_times": {"this_property": ["r²SCAN single point with electric field gradients (16 atoms, 384 k-points, spin-polarised): 94 s on 4 vCPUs (Intel Xeon)."]}}